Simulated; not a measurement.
{"formula": "Ti5AgZn6", "space_group": "Immm", "property": "Bader charges", "method": {"name": "r²SCAN, with Bader's analysis of the density", "program": "our DFT code", "known_error": "In our tests on over 100 crystals, our DFT code's and VASP's mean charges of an element differed by 0.01 e in the median, and by about 0.3 e at most, in perchlorates, where our DFT code's match a calculation with all the electrons."}, "notes": ["Sites are numbered by element in the order of the structure's list, and are given only where an element's atoms differ by 0.05 e or more.", "A Bader charge is not an oxidation state: in a salt it's usually smaller, and in an alloy it also counts how the atoms share the space.", "Our own script averages the atoms' charges, and gives any maximum of the density on a bond between two like atoms of a non-metal or metalloid to those atoms.", "Electrons between the atoms, as in an electride, count as an atom's unless the density has a maximum there.", "The remaining notes are on the crystal's structure and ground state.", "r²SCAN can give a metal moments that are too large, or that the real one lacks, and can choose the wrong order."], "caution": "The crystal's structure or ground state is in some doubt; see the notes after the results.", "structure": {"cell": {"a": 4.011, "b": 7.586, "c": 12.173}, "sites": [["Ti", "2a", 0, 0, 0], ["Ti", "4i", 0, 0, 0.3217], ["Ti", "4j", 0.5, 0, 0.1611], ["Ag", "2d", 0.5, 0, 0.5], ["Zn", "4h", 0, 0.2415, 0.5], ["Zn", "8l", 0, 0.2549, 0.1656]], "relaxed_in": "r²SCAN", "starting_structure": "a calculated one from the Alexandria database"}, "values": {"mean_charges_e": {"Ti": 1.02, "Ag": -0.59, "Zn": -0.75}, "charges_of_unlike_sites_e": {"Ti1": 0.98, "Ti2": 1.08, "Ti3": 0.98, "Zn1": -0.65, "Zn2": -0.8}, "mean_basin_volumes_Å3": {"Ti": 12.2, "Ag": 18.9, "Zn": 17.5}}, "ground_state": {"method": "r²SCAN", "program": "our DFT code", "energy_above_hull_meV_per_atom": 65, "magnetic_order": "antiferromagnetic", "kind_of_order_is_decided_in_this_method": false}, "notes_on_the_results": {"notes": ["The remaining notes are on the crystal's structure and ground state.", "The crystal's relaxation moved far from the starting structure.", "The magnetic order is undecided, since the lowest states are too close to rank with confidence."]}, "run_times": {"this_property": ["Our DFT code, r²SCAN single point with Bader charges (24 atoms, 270 k-points, spin-polarised): 68 s on 16 vCPUs (AMD EPYC)."]}}